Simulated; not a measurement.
{"material": "LaGa₀.₅Y₀.₅O₃/LaAl₀.₂₅Sc₀.₇₅O₃ on LaGa₀.₅Y₀.₅O₃(001)", "family": "junctions of perovskite oxides", "design": {"substrate": "LaGa0.5Y0.5O3", "face": "001", "first": "LaGa0.5Y0.5O3", "second": "LaAl0.25Sc0.75O3"}, "junction": "LaGa₀.₅Y₀.₅O₃/LaAl₀.₂₅Sc₀.₇₅O₃ on LaGa₀.₅Y₀.₅O₃(001)", "structure": "perovskite", "substrate": "LaGa₀.₅Y₀.₅O₃", "face": "(001)", "method": {"program": "dft", "version": "0.2.0 for most permittivities and relaxations of superlattices", "settings": "PAW at 520 eV. Each layer is relaxed in r²SCAN as a strained bulk crystal. Its band edges are those of a dielectric-dependent hybrid, which is PBE0 with its share of exact exchange set once to the inverse of the layer's electronic permittivity in r²SCAN. r²SCAN adds the shifts from a finer k-mesh and from spin–orbit coupling. The potentials at the atoms of an r²SCAN superlattice line up the two layers, whose middles are held while the interfaces relax, and the barriers are the mean of its two interfaces'."}, "check_against_measurements": {"summary": "The barrier for holes was compared with five measured junctions (Schafranek et al., 2011; Treske et al., 2015; Baniecki et al., 2017; Kim et al., 2019; Hoffmann et al., 2026), which are too few for a verdict. Two of the five are photoemission values that their authors think 0.3 and 0.4 eV too small, and two more junctions were left out since laboratories disagree. Its mean error was 0.58 eV in a value, more than the measured values' mean size of 0.34 eV, and 0.43 eV in a change between two junctions, which beats predicting no change (0.73 eV) only through one of the five. Two barriers calculated as 1.1 eV were measured as 0.16 and 0.30 eV, and one calculated as −0.54 eV as 0.15 eV. HSE06, which hadn't been chosen beforehand, did better on the same five, with 0.37 eV in a value and 0.16 eV in a change. The barrier for electrons did worse than predicting no change, with a mean error of 1.2 eV on six junctions, whose values were derived from valence offsets and gaps, or from tunnelling fits that their authors call underestimates (Kim et al., 2017 and 2019; Cho et al., 2021). Alloys and the gaps are unchecked.", "properties": {"barrier for holes": {"bar": "missed, with too few cases, an error in a change of 0.43 eV, against a bar of 0.35 and 0.73 for predicting no change, and an error in a value of 0.58 eV, against a bar of 0.17", "least_change_taken_as_resolved": "0.75 eV"}}, "failed": {"barrier for electrons": "an error in a change of 0.83 eV, against a bar of 0.13 and 0.27 for predicting no change"}}, "warnings": "An alloy is one small ordered cell, the interfaces are undoped, and the atoms don't vibrate. Whether a layer could be grown, or would relax its strain, separate or take another structure, is untested. Each bulk layer keeps a centre of inversion, so a ferroelectric is calculated unpolarised. The superlattice's free planes can polarise. In five junctions with a titanate, barring their moves in the plane changed the r²SCAN line-up by up to 0.05 eV. Relaxed in the DFT code's r²SCAN, eleven alloys' lattice constants lay from 0.1% below to 0.8% above the interpolated ones, so an alloy's strains can be out by that much. Two B cations in equal amounts are in rock-salt order, whose gap may be far from a random alloy's. The layers share an AO plane at one interface and a BO₂ plane at the other, and the barriers are the mean of the two. Those planes leave no charge even where the cations' valences differ, so any electron gas is left out.", "definitions": "The barrier for electrons is the second layer's conduction edge less the first's, and that for holes is the first's valence edge less the second's. Of the four methods, the last is the result, and the only one that the check against measurements speaks of. The substrate only sets the lattice in the plane. Strain is positive under tension, against a lattice that in an alloy is interpolated linearly between calculated ones.", "barriers_from_the_first_layer_into_the_second_eV": {"r²SCAN": {"electrons": -0.414, "holes": -0.006}, "HSE06": {"electrons": -0.353, "holes": -0.029}, "dielectric-dependent hybrid": {"electrons": -0.393, "holes": -0.063}, "that hybrid with spin–orbit coupling": {"electrons": -0.391, "holes": -0.068}}, "calculated_alignment": "between straddling and staggered, as one barrier is under 0.1 eV", "layers": [{"material": "LaGa₀.₅Y₀.₅O₃", "is_an_ordered_model_of_an_alloy": true, "strains_along_the_cell_vectors_in_the_plane_percent": [0.0, 0.0], "principal_strains_in_the_plane_percent": [0.0, 0.0], "strain_along_the_growth_percent": 0.41, "mean_bonds_A": {"Ga–O": 2.013, "Y–O": 2.229}, "mean_B_O_B_angles_degrees": {"in the plane": 148.3, "across the plane": 146.3}, "electronic_permittivity_r2scan": 4.45, "share_of_exact_exchange": 0.225, "orbitals_of_the_edges_r2scan": {"valence": {"O 2p": 0.949, "La 5p": 0.025, "La 5d": 0.013}, "conduction": {"O 2s": 0.019, "O 2p": 0.042, "Ga 4p": 0.017, "Y 4d": 0.204, "La 5d": 0.243, "La 4f": 0.471}}, "gap_eV": {"r²SCAN": 4.87, "HSE06": 6.161, "dielectric-dependent hybrid": 6.67, "that hybrid with spin–orbit coupling": 6.672}, "structure_before_relaxing_A": {"symbols": ["O", "O", "O", "O", "O", "O", "O", "O", "O", "O", "O", "O", "Ga", "Y", "Y", "Ga", "La", "La", "La", "La"], "cell": [[5.755, 0.0, 0.0], [0.0, 5.755, 0.0], [0.0, 0.0, 8.138]], "positions": [[1.294875, 1.582625, -0.20347], [4.172375, 1.294875, 0.20347], [1.582625, 4.460125, -0.20347], [4.460125, 4.172375, 0.20347], [0.287722, 0.0, 2.0345], [2.589778, 2.8775, 2.0345], [1.294875, 1.582625, 4.27247], [4.172375, 1.294875, 3.86553], [1.582625, 4.460125, 4.27247], [4.460125, 4.172375, 3.86553], [-0.287722, 0.0, 6.1035], [3.165222, 2.8775, 6.1035], [0.0, 0.0, 0.0], [2.8775, 2.8775, 0.0], [0.0, 0.0, 4.069], [2.8775, 2.8775, 4.069], [2.8775, 0.0, 2.0345], [0.0, 2.8775, 2.0345], [2.8775, 0.0, 6.1035], [0.0, 2.8775, 6.1035]]}, "structure_after_relaxing_A": {"symbols": ["O", "O", "O", "O", "O", "O", "O", "O", "O", "O", "O", "O", "Ga", "Y", "Y", "Ga", "La", "La", "La", "La"], "cell": [[5.755, 0.0, 0.0], [0.0, 5.755, 0.0], [0.120822, 0.0, 8.171744]], "positions": [[1.206693, 1.63403, 7.724185], [4.165321, 1.117403, 0.448086], [1.710501, 4.637597, 7.723658], [4.669129, 4.12097, 0.447559], [0.617672, 0.181581, 1.928787], [2.320239, 3.059081, 2.157085], [1.348232, 1.760097, 4.533958], [4.023782, 1.24347, 3.638313], [1.85204, 4.51153, 4.533431], [4.52759, 3.994903, 3.637786], [5.25815, -0.181581, 6.242957], [3.555583, 2.695919, 6.014659], [0.0, 0.0, -0.0], [2.8775, 2.8775, 0.0], [0.060411, -0.0, 4.085872], [2.937911, 2.8775, 4.085872], [2.977063, -0.239508, 2.06608], [-0.039152, 2.637992, 2.019792], [2.898759, 0.239508, 6.105664], [0.159974, 3.117008, 6.151952]]}}, {"material": "LaAl₀.₂₅Sc₀.₇₅O₃", "is_an_ordered_model_of_an_alloy": true, "strains_along_the_cell_vectors_in_the_plane_percent": [2.04, 2.04], "principal_strains_in_the_plane_percent": [2.04, 2.04], "strain_along_the_growth_percent": -1.33, "mean_bonds_A": {"Al–O": 1.977, "Sc–O": 2.108}, "mean_B_O_B_angles_degrees": {"in the plane": 153.1, "across the plane": 149.7}, "electronic_permittivity_r2scan": 4.57, "share_of_exact_exchange": 0.219, "orbitals_of_the_edges_r2scan": {"valence": {"O 2p": 0.976, "La 5p": 0.008, "La 5d": 0.007}, "conduction": {"O 2p": 0.03, "Sc 3d": 0.551, "La 5d": 0.12, "La 4f": 0.297}}, "gap_eV": {"r²SCAN": 4.45, "HSE06": 5.779, "dielectric-dependent hybrid": 6.214, "that hybrid with spin–orbit coupling": 6.212}, "structure_before_relaxing_A": {"symbols": ["O", "O", "O", "O", "O", "O", "O", "O", "O", "O", "O", "O", "Al", "Sc", "Sc", "Sc", "La", "La", "La", "La"], "cell": [[5.755, 0.0, 0.0], [0.0, 5.755, 0.0], [0.0, 0.0, 7.880973]], "positions": [[1.294875, 1.582625, -0.197004], [4.172375, 1.294875, 0.197004], [1.582625, 4.460125, -0.197004], [4.460125, 4.172375, 0.197004], [0.28778, 0.0, 1.970243], [2.58972, 2.8775, 1.970243], [1.294875, 1.582625, 4.13749], [4.172375, 1.294875, 3.743483], [1.582625, 4.460125, 4.13749], [4.460125, 4.172375, 3.743483], [-0.28778, 0.0, 5.91073], [3.16528, 2.8775, 5.91073], [0.0, 0.0, 0.0], [2.8775, 2.8775, 0.0], [0.0, 0.0, 3.940487], [2.8775, 2.8775, 3.940487], [2.8775, 0.0, 1.970243], [0.0, 2.8775, 1.970243], [2.8775, 0.0, 5.91073], [0.0, 2.8775, 5.91073]]}, "structure_after_relaxing_A": {"symbols": ["O", "O", "O", "O", "O", "O", "O", "O", "O", "O", "O", "O", "Al", "Sc", "Sc", "Sc", "La", "La", "La", "La"], "cell": [[5.755, 0.0, 0.0], [0.0, 5.755, 0.0], [0.00229, -0.021446, 7.87088]], "positions": [[1.218465, 1.54179, 7.522655], [4.213886, 1.208141, 0.35708], [1.543403, 4.525414, 7.5138], [4.538824, 4.191764, 0.348225], [0.491201, 0.123943, 1.860317], [2.346884, 3.038607, 1.957941], [1.153974, 1.713938, 4.287793], [4.036347, 1.135216, 3.553049], [1.720943, 4.598338, 4.317831], [4.603316, 4.019617, 3.583087], [5.266088, -0.145389, 6.010563], [3.410406, 2.694947, 5.912939], [-0.0, 0.0, -0.0], [2.8775, 2.8775, 0.0], [0.001145, -0.010723, 3.93544], [2.878645, 2.866777, 3.93544], [2.911741, -0.203298, 1.923665], [-0.031779, 2.645297, 1.92484], [2.845549, 0.181852, 5.947215], [0.034069, 3.088258, 5.94604]]}}], "superlattice": {"thicknesses_A": {"LaAl₀.₂₅Sc₀.₇₅O₃": 21.6, "LaGa₀.₅Y₀.₅O₃": 26.6}, "atoms_held": [1, 3, 6, 8, 11, 14, 17, 20, 23, 26, 29, 31, 34, 36, 39, 42, 45, 48, 51, 53, 56, 59, 63, 66, 70, 73, 76, 79, 82, 85, 89, 92, 95, 98, 102, 105, 108, 111, 115, 118], "structure_before_relaxing_A": {"symbols": ["O", "O", "O", "O", "O", "O", "O", "O", "O", "O", "O", "O", "O", "O", "O", "O", "O", "O", "O", "O", "O", "O", "O", "O", "O", "O", "O", "O", "O", "O", "O", "O", "O", "Al", "Al", "Al", "Sc", "Sc", "Sc", "Sc", "Sc", "Sc", "Sc", "Sc", "La", "La", "La", "La", "La", "La", "La", "La", "La", "La", "La", "O", "O", "O", "O", "O", "O", "O", "O", "O", "O", "O", "O", "O", "O", "O", "O", "O", "O", "O", "O", "O", "O", "O", "O", "O", "O", "O", "O", "O", "O", "O", "O", "O", "O", "O", "O", "O", "O", "O", "Ga", "Ga", "Ga", "Y", "Y", "Y", "Y", "Y", "Y", "Y", "Ga", "Ga", "Ga", "La", "La", "La", "La", "La", "La", "La", "La", "La", "La", "La", "La", "La"], "cell": [[5.755, 0.0, 0.0], [0.0, 5.755, 0.0], [0.398969, -0.058976, 48.203088]], "positions": [[1.615144, 1.504259, 47.854863], [1.218465, 1.54179, 7.522655], [1.220755, 1.520344, 15.393535], [4.216176, 1.186695, 8.22796], [4.218466, 1.165249, 16.09884], [1.940082, 4.487883, 47.846008], [1.543403, 4.525414, 7.5138], [1.545693, 4.503968, 15.38468], [4.541114, 4.170318, 8.219105], [4.543404, 4.148872, 16.089985], [0.491201, 0.123943, 1.860317], [0.493491, 0.102497, 9.731197], [0.495781, 0.081051, 17.602077], [2.346884, 3.038607, 1.957941], [2.349174, 3.017161, 9.828821], [2.351464, 2.995715, 17.699701], [1.153974, 1.713938, 4.287793], [1.156264, 1.692492, 12.158673], [1.158554, 1.671046, 20.029553], [4.036347, 1.135216, 3.553049], [4.038637, 1.11377, 11.423929], [4.040927, 1.092324, 19.294809], [1.720943, 4.598338, 4.317831], [1.723233, 4.576892, 12.188711], [1.725523, 4.555446, 20.059591], [4.603316, 4.019617, 3.583087], [4.605606, 3.998171, 11.453967], [4.607896, 3.976725, 19.324847], [5.266088, 5.609611, 6.010563], [5.268378, 5.588165, 13.881443], [3.410406, 2.694947, 5.912939], [3.412696, 2.673501, 13.783819], [3.414986, 2.652055, 21.654699], [0.0, -0.0, 0.0], [5.75729, 5.733554, 7.87088], [5.75958, 5.712108, 15.74176], [2.87979, 2.856054, 7.87088], [2.88208, 2.834608, 15.74176], [5.756145, 5.744277, 3.93544], [5.758435, 5.722831, 11.80632], [5.760725, 5.701385, 19.6772], [2.878645, 2.866777, 3.93544], [2.880935, 2.845331, 11.80632], [2.883225, 2.823885, 19.6772], [2.911741, 5.551702, 1.923665], [2.914031, 5.530256, 9.794545], [2.916321, 5.50881, 17.665425], [5.723221, 2.645297, 1.92484], [5.725511, 2.623851, 9.79572], [5.727801, 2.602405, 17.6666], [2.845549, 0.181852, 5.947215], [2.847839, 0.160406, 13.818095], [5.789069, 3.088258, 5.94604], [5.791359, 3.066812, 13.81692], [5.793649, 3.045366, 21.6878], [1.122374, 1.575054, 23.240297], [1.243196, 1.575054, 31.412041], [1.364018, 1.575054, 39.583785], [4.201824, 1.058426, 24.135942], [4.322646, 1.058426, 32.307686], [4.443468, 1.058426, 40.47943], [4.165321, 1.117403, 0.448086], [1.626182, 4.57862, 23.23977], [1.747004, 4.57862, 31.411514], [1.867826, 4.57862, 39.583258], [4.705632, 4.061994, 24.135415], [4.826454, 4.061994, 32.307159], [4.947276, 4.061994, 40.478903], [4.669129, 4.12097, 0.447559], [0.654175, 0.122604, 25.616643], [0.774997, 0.122604, 33.788387], [0.895819, 0.122604, 41.960131], [2.356742, 3.000104, 25.844941], [2.477564, 3.000104, 34.016685], [2.598386, 3.000104, 42.188429], [1.384735, 1.70112, 28.221814], [1.505557, 1.70112, 36.393558], [1.626379, 1.70112, 44.565302], [4.060285, 1.184494, 27.326169], [4.181107, 1.184494, 35.497913], [4.301929, 1.184494, 43.669657], [1.888543, 4.452554, 28.221287], [2.009365, 4.452554, 36.393031], [2.130187, 4.452554, 44.564775], [4.564093, 3.935926, 27.325642], [4.684915, 3.935926, 35.497386], [4.805737, 3.935926, 43.66913], [5.173831, 5.514442, 21.759069], [5.294653, 5.514442, 29.930813], [5.415475, 5.514443, 38.102557], [5.536297, 5.514442, 46.274301], [3.592086, 2.636942, 29.702515], [3.712908, 2.636942, 37.874259], [3.83373, 2.636942, 46.046003], [5.791503, 5.696024, 23.687856], [5.912325, 5.696024, 31.8596], [6.033147, 5.696024, 40.031344], [2.914003, 2.818524, 23.687856], [3.034825, 2.818524, 31.8596], [3.155647, 2.818524, 40.031344], [2.8775, 2.8775, 0.0], [5.851914, 5.696024, 27.773728], [5.972736, 5.696024, 35.945472], [6.093558, 5.696024, 44.117216], [2.974414, 2.818524, 27.773728], [3.095236, 2.818524, 35.945472], [3.216058, 2.818524, 44.117216], [3.013566, 5.456516, 25.753936], [3.134388, 5.456516, 33.92568], [3.25521, 5.456516, 42.097424], [5.752351, 2.579016, 25.707648], [5.873173, 2.579016, 33.879392], [5.993995, 2.579016, 42.051136], [2.81444, 0.180532, 21.621776], [2.935262, 0.180532, 29.79352], [3.056084, 0.180532, 37.965264], [3.176906, 0.180532, 46.137008], [5.951477, 3.058032, 29.839808], [0.317299, 3.058032, 38.011552], [0.438121, 3.058032, 46.183296]]}, "structure_after_relaxing_A": {"symbols": ["O", "O", "O", "O", "O", "O", "O", "O", "O", "O", "O", "O", "O", "O", "O", "O", "O", "O", "O", "O", "O", "O", "O", "O", "O", "O", "O", "O", "O", "O", "O", "O", "O", "Al", "Al", "Al", "Sc", "Sc", "Sc", "Sc", "Sc", "Sc", "Sc", "Sc", "La", "La", "La", "La", "La", "La", "La", "La", "La", "La", "La", "O", "O", "O", "O", "O", "O", "O", "O", "O", "O", "O", "O", "O", "O", "O", "O", "O", "O", "O", "O", "O", "O", "O", "O", "O", "O", "O", "O", "O", "O", "O", "O", "O", "O", "O", "O", "O", "O", "O", "Ga", "Ga", "Ga", "Y", "Y", "Y", "Y", "Y", "Y", "Y", "Ga", "Ga", "Ga", "La", "La", "La", "La", "La", "La", "La", "La", "La", "La", "La", "La", "La"], "cell": [[5.755, 0.0, 0.0], [0.0, 5.755, 0.0], [0.398969, -0.058976, 48.203088]], "positions": [[1.47991, 1.512081, 47.73994], [1.218465, 1.54179, 7.522655], [1.222869, 1.519047, 15.38734], [4.216176, 1.186695, 8.22796], [4.220362, 1.166234, 16.08826], [1.922909, 4.582692, 47.727473], [1.543403, 4.525414, 7.5138], [1.545366, 4.502304, 15.37942], [4.541114, 4.170318, 8.219105], [4.542215, 4.148765, 16.080853], [0.53612, 0.152285, 1.85648], [0.493491, 0.102497, 9.731197], [0.502373, 0.081462, 17.590831], [2.293638, 3.067453, 1.990747], [2.349174, 3.017161, 9.828821], [2.343079, 2.996486, 17.69319], [1.167887, 1.698646, 4.315279], [1.156264, 1.692492, 12.158673], [1.18143, 1.654019, 20.04093], [4.050545, 1.14983, 3.539808], [4.038637, 1.11377, 11.423929], [4.05821, 1.112334, 19.248746], [1.709541, 4.588846, 4.34867], [1.723233, 4.576892, 12.188711], [1.708883, 4.541266, 20.066657], [4.587934, 4.034575, 3.574787], [4.605606, 3.998171, 11.453967], [4.589355, 3.998588, 19.27639], [5.261796, 5.610094, 6.011935], [5.268378, 5.588165, 13.881443], [3.417595, 2.695038, 5.917626], [3.412696, 2.673501, 13.783819], [3.480693, 2.622097, 21.632749], [-0.026269, -0.011642, -0.052088], [5.75729, 5.733554, 7.87088], [5.762347, 5.713424, 15.735585], [2.87979, 2.856054, 7.87088], [2.880609, 2.834056, 15.737856], [5.766146, 5.740024, 3.936209], [5.758435, 5.722831, 11.80632], [5.751429, 5.709627, 19.6575], [2.871408, 2.86876, 3.946851], [2.880935, 2.845331, 11.80632], [2.896112, 2.827276, 19.666273], [2.9228, 5.543364, 1.943306], [2.914031, 5.530256, 9.794545], [2.921409, 5.508346, 17.649957], [5.711402, 2.616054, 1.938018], [5.725511, 2.623851, 9.79572], [5.725262, 2.606476, 17.651496], [2.845176, 0.182778, 5.955533], [2.847839, 0.160406, 13.818095], [5.791268, 3.08949, 5.952621], [5.791359, 3.066812, 13.81692], [5.815343, 3.087873, 21.672708], [1.114138, 1.577827, 23.262592], [1.243196, 1.575054, 31.412041], [1.363104, 1.57374, 39.580148], [4.197649, 1.047643, 24.155559], [4.322646, 1.058426, 32.307686], [4.440409, 1.055685, 40.468749], [4.197809, 1.116482, 0.34425], [1.624573, 4.577112, 23.258764], [1.747004, 4.57862, 31.411514], [1.868371, 4.578385, 39.580439], [4.700775, 4.070567, 24.133675], [4.826454, 4.061994, 32.307159], [4.946233, 4.058142, 40.469323], [4.650334, 4.166986, 0.351221], [0.657193, 0.125588, 25.630473], [0.774997, 0.122604, 33.788387], [0.891869, 0.119416, 41.951253], [2.346723, 3.000505, 25.881981], [2.477564, 3.000104, 34.016685], [2.593649, 2.994003, 42.1756], [1.388564, 1.697189, 28.23877], [1.505557, 1.70112, 36.393558], [1.619553, 1.694058, 44.543356], [4.065231, 1.189894, 27.335285], [4.181107, 1.184494, 35.497913], [4.296922, 1.175315, 43.645234], [1.886667, 4.453259, 28.239159], [2.009365, 4.452554, 36.393031], [2.119168, 4.444206, 44.548706], [4.562243, 3.939848, 27.334436], [4.684915, 3.935926, 35.497386], [4.800013, 3.934413, 43.650339], [5.197949, 5.524834, 21.71615], [5.292685, 5.51519, 29.937544], [5.415475, 5.514443, 38.102557], [5.553605, 5.528708, 46.281622], [3.5949, 2.639752, 29.708333], [3.712908, 2.636942, 37.874259], [3.827186, 2.63799, 45.980651], [5.795273, 5.705458, 23.690218], [5.912325, 5.696024, 31.8596], [6.03152, 5.693557, 40.027217], [2.896557, 2.810639, 23.74251], [3.034825, 2.818524, 31.8596], [3.154646, 2.816994, 40.023599], [2.879133, 2.882186, -0.099835], [5.853764, 5.697908, 27.784435], [5.972736, 5.696024, 35.945472], [6.084631, 5.689456, 44.110145], [2.973554, 2.820487, 27.793272], [3.095236, 2.818524, 35.945472], [3.207664, 2.810853, 44.083489], [3.01253, 5.458988, 25.776083], [3.134388, 5.456516, 33.92568], [3.248913, 5.454694, 42.08096], [5.742557, 2.579243, 25.718203], [5.873173, 2.579016, 33.879392], [5.98956, 2.572102, 42.040926], [2.832866, 0.162434, 21.65747], [2.93563, 0.180978, 29.80353], [3.056084, 0.180532, 37.965264], [3.172108, 0.16278, 46.113642], [5.952717, 3.059818, 29.845883], [0.317299, 3.058032, 38.011552], [0.43444, 3.0427, 46.161362]]}}, "run_times": ["r²SCAN relaxation of a strained layer in the DFT code, 4 runs (20 atoms): 102 to 159 s each on 16 vCPUs (Intel Xeon).", "r²SCAN bands and permittivity of a strained layer in the DFT code, 2 runs (20 atoms): 212 to 239 s each on 16 vCPUs (AMD EPYC, Intel Xeon).", "r²SCAN, HSE06, dielectric-dependent hybrid and spin–orbit levels of a strained layer in the DFT code, 2 runs (20 atoms): 222 to 502 s each on 16 vCPUs (Intel Xeon).", "r²SCAN relaxation of the superlattice (120 atoms): 309 s on 16 vCPUs (AMD EPYC)."]}